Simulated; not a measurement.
{"formula": "Y2CoMnO6", "space_group": "P2_1/c", "property": "effective masses", "method": {"name": "r²SCAN+U without spin–orbit coupling or phonons, as the bare bands' conductivity masses, averaged over each edge's carriers at 300 K", "program": "The DFT code and BoltzTraP2 26.3.1"}, "notes": ["A carrier's mass is the harmonic mean over directions.", "The distance to the next band is the least at one k-point, among the states within 0.1 eV of the edge.", "A density-of-states mass is that of one band with both spins which would hold as many carriers.", "The moments are held in their order, which a real crystal may have lost at 300 K. Another order, even of nearly the same energy, can halve or double a heavy mass.", "These masses can depend strongly on the U, and with the same U two codes differed by a quarter in one of our tests. Real carriers in such a crystal may hop as small polarons, which are left out.", "Coordinates of k are in the reciprocal axes of the conventional cell.", "The remaining notes are on the crystal's structure and ground state.", "In our tests on oxides, the gap in r²SCAN with a U missed measured ones by 0.5 eV on average, and was about as often too wide as too narrow.", "r²SCAN+U can choose the wrong magnetic order, or give one to a crystal that really has none."], "caution": "Some of these results are doubtful; see the notes after them.", "structure": {"cell": {"a": 5.243, "b": 5.577, "c": 9.138, "beta": 124.7}, "sites": [["Y", "4e", 0.2293, 0.0717, 0.749], ["Co", "2a", 0, 0, 0], ["Mn", "2d", 0.5, 0, 0.5], ["O", "4e", 0.1517, 0.1861, 0.4482], ["O", "4e", 0.2614, 0.7096, 0.4416], ["O", "4e", 0.368, 0.0378, 0.2592]], "relaxed_in": "r²SCAN+U (U = 2.3 eV on Co and 1.7 eV on Mn)", "starting_structure": "a calculated one from the Materials Project"}, "values": {"electron_mass_mₑ": 2.4, "electron_masses_by_direction_mₑ": {"along b": 1.9, "normal to the ab plane": 2.1, "along a": 4.4}, "electron_density_of_states_mass_mₑ": 2.9, "effective_density_of_conduction_states_at_300_K_per_cm3": 1.2e+20, "conduction_bottom_at": "zone-boundary point k = (0.5, 0.5, −0.5)", "distance_to_the_next_conduction_band_of_its_spin_eV": 0.0, "distance_to_the_conduction_bottom_of_the_other_spin_eV": 0.88, "hole_mass_mₑ": 3.4, "hole_masses_by_direction_mₑ": {"at 16° from c": 2.8, "along b": 3.6, "at 16° from the normal to the bc plane": 4.0}, "hole_density_of_states_mass_mₑ": 4.1, "effective_density_of_valence_states_at_300_K_per_cm3": 2.1e+20, "valence_top_at": "zone-boundary point k = (0.5, 0, 0)", "distance_to_the_next_valence_band_of_its_spin_eV": 0.0, "distance_to_the_valence_top_of_the_other_spin_eV": 0.02}, "ground_state": {"method": "r²SCAN+U", "program": "dft", "energy_above_hull_meV_per_atom": 0, "magnetic_order": "ferromagnetic"}, "notes_on_the_results": {"notes": ["Two bands of one spin meet at the conduction bottom.", "HSE06 puts the valence top at Γ, so the holes' masses may differ from these."], "on_the_method": {"known_error": "We have no test on magnets or on bands as narrow as its holes', whose masses depend strongly on the functional and the U, and whose real carriers often hop as small polarons."}}, "run_times": {"this_property": ["r²SCAN+U single point with band energies, 5 runs (20 atoms, 200 k-points, spin-polarised): from 50 s (bands at 77 k-points) to 82 s (bands at 320 k-points) on 16 vCPUs (AMD EPYC), summing to 6.0 min.", "BoltzTraP2, band interpolation and Boltzmann transport (20 atoms, 12 bands, 591 irreducible k-points): 11 s on 4 vCPUs (AMD EPYC).", "Together these used 97 vCPU-minutes."]}}